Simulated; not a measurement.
{"material": "amorphous SiO₂/largely crystalline HfO₂ with an oxide layer of 75% Rb and 25% Mg", "family": "dipole layers between amorphous silica and largely crystalline hafnia", "design": {"dopant": "Rb", "codopant": "Mg", "share": 25}, "added_cations_1e14_per_cm2": {"Mg": 1.81, "Rb": 5.44}, "method": "Learned potentials made this structure. NEP89 quenched the two films, and PET-MAD relaxed them, and then, with every mass set to 25 u, melted the middle of the stack at 5000 K, held it at 3200 K for 4.5 ps, cooled it to 1400 K in 9 ps and then to 100 K, and relaxed it. r²SCAN at 500 eV (PAW, Γ point, dipole correction) then relaxed it for up to 12 steps, towards 0.12 eV/Å. Atoms tagged 0 stayed where the potentials put them, and those tagged 2 moved as one body. The undoped stacks' and crystalline oxides' values were calculated beforehand in the DFT code, with the same PAW files. A threshold shift is the vacuum step of a blank, which is the same stack with a layer of HfO₂, less this stack's.", "check_against_measurements": "This method missed its check: for six elements, differences between mean shifts were 0.32 V off, where 0.25 was allowed and predicting no change gives 0.44. That supports a large change's direction, and not its size. The other quantities are unchecked. No measured shift was compared for Rb.", "limits": "There is no silicon channel, gate metal or fixed charge, and the layer was put at the interface by hand. The potentials have no explicit long-range electrostatics. PET-MAD's energies favour large dipoles more than r²SCAN's do, so it probably exaggerates differences between layers. The slab's free faces can set its gap. The melt's height is fixed by an assumed volume for each oxide, which the added thickness mostly repeats.", "note": "This is one small glass. Its step scatters from glass to glass by 0.6 to 1.2 V, depending on the layer, so only the mean of many is a prediction. A state's shares are as the DFT code divides it among the atoms, and another division would give other shares.", "zero_of_the_shifts": "The blank only adds HfO₂ to HfO₂, which should shift nothing, yet its vacuum step lies 0.26 ± 0.05 V from that of the stack with no layer, for an unknown cause. So the zero of these shifts is unsure by about that much, and those from the blank were mostly more negative than the measured ones.", "threshold_shift_of_all_cells_V": {"mean": -1.719, "standard_error": 0.12, "cells": 122, "mean_from_the_stack_with_no_layer": -1.463}, "r2SCAN": {"vacuum_step_hafnia_less_silica_eV": -1.246, "slab_gap_eV": 3.384, "highest_filled_state_shares": {"O": 0.94, "Si": 0.05, "Hf": 0.0, "Rb": 0.01, "Mg": 0.0}, "lowest_empty_state_shares": {"O": 0.5, "Si": 0.0, "Hf": 0.46, "Rb": 0.01, "Mg": 0.03}, "threshold_shift_V": -0.394, "largest_force_left_eV_per_angstrom": 0.093, "dopants": {"Mg": {"effective_coordination_number": 4.29, "oxygen_bond_angstrom": 2.014, "share_of_its_oxygens_on_Si": 0.44, "share_of_its_oxygens_on_Hf": 0.56}, "Rb": {"effective_coordination_number": 7.12, "oxygen_bond_angstrom": 3.029, "share_of_its_oxygens_on_Si": 0.6, "share_of_its_oxygens_on_Hf": 0.52}}, "Si_O_Si_bridges": 43, "oxygens_on_one_Si": 10, "O_O_bonds": 0}, "HSE06_on_that_structure": {"vacuum_step_hafnia_less_silica_eV": -1.35, "slab_gap_eV": 4.494}, "structure_from_the_learned_potentials": {"cell_angstrom": [10.5, 10.5, 29.0], "elements": "O O Si O Si O Si O O O O Si O Si O O Si O O O O O O Si O O O O Si O O O Si Si Si O O Si O O Si O Si O O Si Si O O Si O Si Si O Si Si O O O O O O O O O O O Si O O Si Si O O Hf Hf O O O Hf Hf O O O O Hf Hf O Hf O Hf Hf O O O O O O O Hf Hf O O O O O O O O O Hf Hf O O O Hf Hf O O Hf O Hf O O O O Hf O Hf Hf O Hf Hf O O O O O Hf O Hf O O O Rb Rb O Rb Mg Rb O Rb O O Rb Mg O", "tags": "0000110011101101010100000011000010000101101100111010111101000110010010101112212211121221222121112122111121111221121212222122211122211222121212211111111111111", "positions_angstrom": [[2.664, 7.051, 7.421], [5.564, 3.476, 7.893], [6.219, 0.589, 6.922], [2.446, 10.055, 8.832], [4.298, 4.075, 11.77], [6.363, 1.902, 10.565], [6.163, 3.412, 6.392], [1.375, 8.033, 5.388], [5.727, 0.19, 12.401], [6.717, 6.505, 10.0], [10.228, 7.72, 12.15], [8.824, 4.387, 7.21], [5.537, 8.214, 11.621], [6.212, 1.803, 12.215], [7.292, 1.156, 8.035], [0.596, 5.453, 11.124], [5.41, 6.345, 5.899], [4.096, 7.027, 9.813], [6.736, 7.254, 5.589], [0.333, 10.18, 10.254], [0.376, 8.959, 7.64], [8.032, 5.595, 7.89], [9.531, 3.603, 8.45], [0.558, 3.048, 8.472], [3.46, 4.846, 8.471], [6.916, 9.828, 6.188], [7.52, 2.08, 13.024], [8.875, 1.59, 10.165], [0.179, 8.973, 6.041], [4.008, 6.889, 5.204], [3.392, 2.081, 8.493], [5.607, 4.732, 5.575], [1.203, 3.925, 11.343], [7.649, 8.38, 6.38], [3.836, 6.4, 8.348], [9.908, 4.815, 6.07], [5.872, 1.86, 5.926], [9.415, 8.853, 13.051], [5.21, 6.528, 7.497], [1.204, 7.802, 9.884], [4.251, 9.145, 16.482], [7.77, 8.082, 7.99], [5.352, 6.816, 10.813], [9.248, 6.827, 9.87], [9.162, 8.438, 5.742], [3.307, 0.58, 7.87], [7.934, 6.804, 8.944], [10.104, 10.284, 13.014], [0.329, 2.94, 12.232], [0.934, 4.253, 5.964], [2.696, 4.189, 12.023], [4.21, 3.451, 8.756], [7.485, 1.049, 9.691], [5.017, 2.918, 12.655], [1.005, 9.314, 9.135], [6.589, 9.501, 11.663], [0.987, 2.714, 5.342], [4.57, 3.618, 10.284], [1.383, 4.032, 7.493], [1.86, 5.415, 5.331], [4.829, 0.07, 7.618], [1.279, 3.17, 9.897], [7.114, 9.982, 10.21], [2.594, 0.757, 6.415], [7.766, 3.491, 6.41], [3.847, 8.177, 15.251], [0.278, 0.039, 5.535], [2.464, 6.873, 5.801], [7.825, 8.924, 12.551], [0.528, 1.597, 7.724], [0.107, 6.977, 10.751], [1.073, 1.298, 6.194], [4.965, 3.538, 20.232], [9.058, 5.342, 15.181], [8.015, 4.719, 16.674], [2.456, 8.724, 23.375], [0.986, 8.727, 21.981], [4.447, 7.906, 17.611], [8.956, 8.735, 21.774], [2.458, 1.722, 23.374], [9.13, 8.875, 19.447], [10.244, 10.457, 20.06], [7.181, 6.52, 16.776], [1.31, 10.476, 23.795], [3.172, 3.134, 18.315], [2.457, 5.22, 23.372], [10.374, 3.474, 22.259], [2.402, 0.849, 19.219], [7.711, 5.226, 23.359], [3.755, 6.973, 23.745], [5.12, 6.975, 22.269], [4.028, 1.752, 19.731], [3.754, 10.474, 23.75], [8.19, 0.444, 18.628], [5.663, 9.946, 16.598], [9.705, 5.585, 17.669], [8.957, 1.725, 21.777], [5.546, 1.904, 18.231], [0.989, 5.223, 21.976], [5.118, 10.474, 22.272], [3.708, 5.145, 19.58], [7.103, 8.588, 19.042], [5.105, 0.041, 20.036], [4.844, 6.718, 20.079], [3.703, 8.728, 21.789], [8.369, 3.274, 18.38], [10.001, 7.065, 20.091], [6.458, 3.59, 16.117], [2.475, 6.043, 18.355], [6.232, 8.726, 21.976], [5.121, 3.474, 22.268], [2.19, 1.378, 17.326], [5.09, 5.006, 18.075], [6.234, 1.723, 21.982], [7.384, 5.469, 19.303], [10.376, 6.975, 22.258], [3.006, 6.629, 16.489], [9.007, 6.978, 23.727], [6.564, 10.473, 23.794], [7.709, 8.726, 23.36], [8.96, 5.227, 21.774], [4.528, 3.51, 16.608], [1.31, 3.475, 23.796], [9.006, 10.478, 23.737], [3.706, 1.722, 21.788], [2.976, 10.062, 16.884], [9.814, 7.106, 16.127], [9.727, 8.457, 17.64], [7.712, 1.724, 23.365], [10.372, 10.478, 22.262], [3.754, 3.47, 23.744], [6.147, 6.888, 18.48], [9.679, 1.794, 19.116], [6.234, 5.226, 21.974], [6.565, 3.478, 23.79], [1.313, 6.972, 23.79], [3.709, 5.044, 15.636], [9.005, 3.476, 23.73], [9.342, 5.194, 19.569], [3.706, 5.221, 21.788], [6.309, 10.497, 18.426], [0.988, 1.726, 21.98], [6.566, 6.977, 23.788], [0.239, 1.704, 17.451], [6.305, 6.947, 14.215], [1.074, 3.946, 14.703], [1.213, 6.845, 15.774], [2.278, 8.66, 19.49], [10.143, 1.05, 11.478], [8.335, 4.113, 11.366], [10.352, 3.488, 20.104], [2.497, 9.408, 12.425], [5.02, 5.59, 11.882], [9.285, 8.262, 14.572], [8.384, 0.795, 15.18], [6.505, 3.61, 18.994], [3.222, 2.22, 15.852]]}, "structure_after_r2SCAN": {"cell_angstrom": [10.5, 10.5, 29.0], "elements": "O O Si O Si O Si O O O O Si O Si O O Si O O O O O O Si O O O O Si O O O Si Si Si O O Si O O Si O Si O O Si Si O O Si O Si Si O Si Si O O O O O O O O O O O Si O O Si Si O O Hf Hf O O O Hf Hf O O O O Hf Hf O Hf O Hf Hf O O O O O O O Hf Hf O O O O O O O O O Hf Hf O O O Hf Hf O O Hf O Hf O O O O Hf O Hf Hf O Hf Hf O O O O O Hf O Hf O O O Rb Rb O Rb Mg Rb O Rb O O Rb Mg O", "tags": "0000110011101101010100000011000010000101101100111010111101000110010010101112212211121221222121112122111121111221121212222122211122211222121212211111111111111", "positions_angstrom": [[2.664, 7.051, 7.421], [5.564, 3.476, 7.893], [6.219, 0.589, 6.922], [2.446, 10.055, 8.832], [4.298, 4.08, 11.76], [6.345, 1.89, 10.539], [6.163, 3.412, 6.392], [1.375, 8.033, 5.388], [5.746, 0.196, 12.39], [6.713, 6.502, 9.991], [10.237, 7.736, 12.133], [8.824, 4.387, 7.21], [5.551, 8.212, 11.616], [6.209, 1.809, 12.187], [7.292, 1.156, 8.035], [0.601, 5.466, 11.108], [5.41, 6.345, 5.899], [4.093, 7.033, 9.812], [6.736, 7.254, 5.589], [0.327, 10.184, 10.242], [0.376, 8.959, 7.64], [8.032, 5.595, 7.89], [9.531, 3.603, 8.45], [0.558, 3.048, 8.472], [3.46, 4.846, 8.471], [6.916, 9.828, 6.188], [7.523, 2.112, 12.973], [8.864, 1.574, 10.158], [0.179, 8.973, 6.041], [4.008, 6.889, 5.204], [3.392, 2.081, 8.493], [5.607, 4.732, 5.575], [1.2, 3.938, 11.333], [7.649, 8.38, 6.38], [3.836, 6.4, 8.348], [9.908, 4.815, 6.07], [5.872, 1.86, 5.926], [9.43, 8.882, 13.014], [5.21, 6.528, 7.497], [1.203, 7.802, 9.864], [4.399, 9.265, 16.357], [7.77, 8.082, 7.99], [5.351, 6.819, 10.806], [9.239, 6.831, 9.873], [9.162, 8.438, 5.742], [3.307, 0.58, 7.87], [7.932, 6.804, 8.939], [10.117, 10.313, 12.988], [0.329, 2.954, 12.224], [0.934, 4.253, 5.964], [2.697, 4.198, 12.01], [4.21, 3.451, 8.756], [7.473, 1.037, 9.678], [5.008, 2.912, 12.635], [1.004, 9.315, 9.128], [6.593, 9.506, 11.643], [0.987, 2.714, 5.342], [4.576, 3.621, 10.28], [1.383, 4.032, 7.493], [1.86, 5.415, 5.331], [4.829, 0.07, 7.618], [1.284, 3.176, 9.893], [7.087, 9.975, 10.178], [2.594, 0.757, 6.415], [7.766, 3.491, 6.41], [3.979, 8.308, 15.119], [0.278, 0.039, 5.535], [2.464, 6.873, 5.801], [7.848, 8.942, 12.501], [0.528, 1.597, 7.724], [0.105, 6.987, 10.738], [1.073, 1.298, 6.194], [5.06, 3.652, 20.12], [9.197, 5.411, 15.108], [8.146, 4.807, 16.59], [2.55, 8.84, 23.267], [1.08, 8.843, 21.874], [4.586, 8.017, 17.477], [9.051, 8.851, 21.667], [2.552, 1.838, 23.267], [9.229, 8.989, 19.355], [10.35, 10.57, 19.952], [7.339, 6.637, 16.689], [1.404, 10.591, 23.688], [3.28, 3.239, 18.187], [2.551, 5.336, 23.265], [10.468, 3.589, 22.152], [2.492, 0.982, 19.109], [7.805, 5.341, 23.251], [3.849, 7.088, 23.637], [5.214, 7.09, 22.162], [4.133, 1.859, 19.62], [3.848, 10.589, 23.642], [8.282, 0.579, 18.55], [5.818, 10.057, 16.476], [9.831, 5.696, 17.588], [9.051, 1.84, 21.669], [5.64, 2.01, 18.108], [1.083, 5.338, 21.868], [5.212, 10.59, 22.164], [3.824, 5.272, 19.468], [7.214, 8.702, 18.934], [5.217, 0.162, 19.93], [4.958, 6.836, 19.964], [3.797, 8.844, 21.681], [8.481, 3.385, 18.294], [10.105, 7.178, 19.993], [6.569, 3.723, 16.016], [2.621, 6.173, 18.221], [6.326, 8.841, 21.868], [5.215, 3.589, 22.161], [2.303, 1.506, 17.209], [5.213, 5.112, 17.973], [6.329, 1.838, 21.875], [7.496, 5.586, 19.199], [10.47, 7.09, 22.15], [3.121, 6.766, 16.354], [9.102, 7.093, 23.62], [6.658, 10.588, 23.686], [7.804, 8.841, 23.253], [9.054, 5.342, 21.666], [4.637, 3.626, 16.497], [1.404, 3.59, 23.688], [9.1, 10.593, 23.63], [3.8, 1.837, 21.681], [3.138, 10.193, 16.783], [9.921, 7.199, 16.068], [9.847, 8.57, 17.561], [7.806, 1.839, 23.257], [10.466, 10.593, 22.154], [3.849, 3.586, 23.637], [6.27, 7.001, 18.366], [9.802, 1.9, 19.012], [6.329, 5.341, 21.867], [6.659, 3.594, 23.682], [1.407, 7.087, 23.683], [3.825, 5.174, 15.53], [9.099, 3.592, 23.622], [9.446, 5.306, 19.48], [3.8, 5.336, 21.681], [6.42, 10.608, 18.323], [1.082, 1.841, 21.872], [6.66, 7.092, 23.681], [0.347, 1.824, 17.338], [6.428, 6.91, 14.138], [1.172, 4.056, 14.646], [1.316, 6.977, 15.666], [2.383, 8.783, 19.363], [10.155, 1.072, 11.457], [8.32, 4.112, 11.267], [10.463, 3.596, 20.0], [2.559, 9.438, 12.419], [5.023, 5.593, 11.871], [9.29, 8.314, 14.533], [8.404, 0.852, 15.122], [6.603, 3.725, 18.878], [3.331, 2.346, 15.729]]}, "run_times": ["melt and quench of 2 cells with the learned potential PET-MAD, 64 runs (157 atoms): 2,213 to 6,063 s each on 4 vCPUs (AMD EPYC, Intel Xeon).", "r²SCAN relaxation, 122 runs (157 atoms): 121 to 1,077 s each on 16 vCPUs (AMD EPYC, Intel Xeon).", "HSE06 single point, 4 runs (157 atoms): 434 to 821 s each on 16 vCPUs (AMD EPYC, Intel Xeon)."]}